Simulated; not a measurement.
{"material": "amorphous Si₀.₉Hf₀.₁O₂ on 3C-SiC", "family": "amorphous insulators on silicon, germanium and other cubic channels", "design": {"channel": "3C-SiC", "host": "Si", "guest": "Hf", "share": 0.1, "nitrogen": 0}, "what": "one cell of amorphous Si₀.₉Hf₀.₁O₂", "formula": "Hf4O76Si34", "method": "Quenched from the melt with the learned potential PET-MAD, which also gave the vibrations, and relaxed with its cell in r²SCAN (our DFT code). The gap with vibrations is from one snapshot, so its difference from the gap at rest is noisy. A gap is at Γ. It passes over one filled level for every 20 anions, and up to as many empty ones that are spread over fewer than ten atoms. The optical permittivity is from r²SCAN in VASP.", "check_against_measurements": {"summary": "This method failed its check, against internal photoemission from one group on 12 channels and photoemission from seven groups on silicon. Between channels, a change in the insulator's conduction edge over the channel's valence edge was 0.68 eV off (root mean square), where 0.5 was allowed and predicting no change gives 0.70. A change of insulator was 0.69 eV off for electrons, against 0.64, and 0.87 for holes, against 0.92. Without silica, both were about twice as far off as predicting no change. Against internal photoemission, the conduction edges of insulators other than silica lay 0.5 eV too low on silicon, on average, and 0.5 eV too high on germanium. Barriers for holes were 0.7 eV too high on average, and Al₂O₃'s and HfO₂'s on silicon 0.9 to 2.3 eV too high. Nine of the alloy channels weren't compared, SiGe among them. The channel's gap, which the barrier for electrons subtracts, is unchecked, as are the density, the permittivity and the bonds.", "properties": {}}, "caveats": ["By our own rule, a cell is partly crystallised if its cations' strongest Bragg peak is over half a perfect crystal's. Glassy ones have 0.15 to 0.4 of it, and some lie between.", "The hybrid's gaps of these glasses can miss those of real films by about 2 eV either way. Silica's is 9.9 eV against a measured 8.9 (Afanas'ev and Stesmans, 2000)."], "quench_ps": 13.8, "partly_crystallised": false, "density_g_cm3": 2.445, "optical_permittivity_zz": 2.069, "gap_ev": {"r2scan": 6.332, "hse06": 7.412, "dielectric_dependent_pbe0": 10.627, "dielectric_dependent_pbe0_with_vibrations": 9.43}, "cations": {"Hf": {"anions_around": 4.75, "median_bond_angstrom": 1.968}, "Si": {"anions_around": 3.971, "median_bond_angstrom": 1.621}}, "largest_force_left_ev_angstrom": 0.038, "structure_from_learned_potential": {"lattice_angstrom": [[12.488, 0.0, 0.0], [0.0, 12.488, 0.0], [0.0, 0.0, 12.488]], "sites_fractional": [["O", 0.7839, 0.8969, 0.6844], ["O", 0.2544, 0.1163, 0.6999], ["O", 0.8952, 0.439, 0.5029], ["O", 0.2878, 0.9523, 0.2953], ["Si", 0.3555, 0.5678, 0.8049], ["Si", 0.0338, 0.946, 0.5677], ["Si", 0.8234, 0.2178, 0.7516], ["Si", 0.1227, 0.5076, 0.2706], ["O", 0.9643, 0.3306, 0.0578], ["O", 0.0146, 0.4062, 0.6691], ["O", 0.1998, 0.9986, 0.8604], ["Si", 0.8219, 0.0117, 0.4452], ["O", 0.9332, 0.9608, 0.4879], ["O", 0.1342, 0.2448, 0.5896], ["O", 0.5289, 0.2474, 0.9435], ["Si", 0.8953, 0.8916, 0.7516], ["Si", 0.5758, 0.5776, 0.8707], ["O", 0.0011, 0.6281, 0.5001], ["O", 0.8835, 0.1402, 0.1483], ["Si", 0.4822, 0.9603, 0.6825], ["O", 0.0461, 0.0616, 0.2656], ["Si", 0.918, 0.0685, 0.2466], ["O", 0.1929, 0.0057, 0.0666], ["Si", 0.4296, 0.1088, 0.5028], ["O", 0.3595, 0.5575, 0.4932], ["O", 0.4013, 0.9903, 0.7784], ["Si", 0.2908, 0.6014, 0.3924], ["O", 0.6082, 0.6438, 0.9787], ["O", 0.3406, 0.3519, 0.9158], ["O", 0.6724, 0.9827, 0.1931], ["O", 0.3463, 0.1497, 0.8901], ["O", 0.9528, 0.7774, 0.7861], ["O", 0.8742, 0.9215, 0.8795], ["Si", 0.0516, 0.423, 0.0604], ["O", 0.6492, 0.4783, 0.835], ["O", 0.939, 0.6869, 0.1875], ["O", 0.4521, 0.2721, 0.7509], ["O", 0.5953, 0.3816, 0.6453], ["O", 0.8554, 0.1023, 0.358], ["Si", 0.0812, 0.726, 0.4665], ["Si", 0.7599, 0.9061, 0.2545], ["Si", 0.4921, 0.3028, 0.6307], ["O", 0.9077, 0.7244, 0.9866], ["O", 0.4664, 0.7184, 0.1205], ["O", 0.9958, 0.5393, 0.0394], ["O", 0.4012, 0.36, 0.5587], ["O", 0.452, 0.5403, 0.8885], ["O", 0.7453, 0.2236, 0.9951], ["Si", 0.9085, 0.6283, 0.0736], ["O", 0.4991, 0.816, 0.306], ["Si", 0.4158, 0.2564, 0.8735], ["Si", 0.2254, 0.4017, 0.879], ["O", 0.2296, 0.4967, 0.3428], ["O", 0.5698, 0.6644, 0.7736], ["O", 0.0297, 0.088, 0.9687], ["O", 0.1179, 0.4252, 0.1724], ["O", 0.8279, 0.5874, 0.3722], ["Si", 0.5924, 0.9686, 0.0915], ["Hf", 0.9151, 0.1949, 0.0016], ["O", 0.7939, 0.5788, 0.1073], ["Si", 0.4723, 0.7509, 0.7863], ["Si", 0.0521, 0.7307, 0.2333], ["O", 0.4921, 0.8326, 0.6902], ["Si", 0.1337, 0.3577, 0.6546], ["O", 0.8789, 0.9444, 0.2207], ["O", 0.126, 0.0355, 0.5488], ["O", 0.434, 0.9955, 0.5686], ["Si", 0.1174, 0.9943, 0.9614], ["O", 0.472, 0.0817, 0.3848], ["O", 0.1873, 0.3399, 0.7717], ["O", 0.5845, 0.6213, 0.2671], ["Si", 0.2975, 0.0619, 0.8079], ["Si", 0.7254, 0.0123, 0.6639], ["O", 0.9863, 0.96, 0.6881], ["O", 0.8638, 0.2647, 0.6355], ["Hf", 0.7418, 0.6321, 0.2479], ["O", 0.6118, 0.0573, 0.996], ["O", 0.7394, 0.7837, 0.2274], ["O", 0.2066, 0.4436, 0.5888], ["O", 0.6133, 0.8508, 0.0438], ["Si", 0.334, 0.4679, 0.5817], ["Si", 0.6324, 0.1803, 0.9731], ["Si", 0.2029, 0.1344, 0.5832], ["Hf", 0.4406, 0.9603, 0.2887], ["Si", 0.6873, 0.4023, 0.7365], ["Si", 0.4813, 0.699, 0.2512], ["O", 0.4723, 0.7909, 0.9109], ["O", 0.4743, 0.99, 0.1379], ["O", 0.38, 0.5032, 0.6967], ["O", 0.7486, 0.9235, 0.3829], ["Si", 0.9332, 0.5393, 0.4301], ["O", 0.7975, 0.4522, 0.6877], ["O", 0.1022, 0.828, 0.1695], ["Si", 0.9535, 0.8191, 0.913], ["O", 0.2439, 0.5285, 0.8549], ["O", 0.3717, 0.6513, 0.3042], ["O", 0.7848, 0.0948, 0.7431], ["O", 0.5093, 0.1921, 0.5649], ["O", 0.7127, 0.2834, 0.7832], ["Hf", 0.1574, 0.9664, 0.2108], ["O", 0.0812, 0.8255, 0.5496], ["O", 0.1381, 0.3935, 0.9699], ["O", 0.356, 0.6934, 0.774], ["O", 0.7463, 0.052, 0.5425], ["Si", 0.5379, 0.7488, 0.016], ["O", 0.3038, 0.1453, 0.5009], ["O", 0.0145, 0.4929, 0.3398], ["Si", 0.8941, 0.3915, 0.6223], ["O", 0.1322, 0.6295, 0.2256], ["O", 0.9091, 0.2308, 0.8433], ["O", 0.2029, 0.6851, 0.4423], ["O", 0.0627, 0.8743, 0.9551], ["O", 0.6008, 0.0105, 0.697], ["O", 0.0335, 0.7721, 0.3546]]}, "structure_after_r2scan": {"lattice_angstrom": [[12.198, 0.127, 0.244], [0.127, 12.674, -0.129], [0.244, -0.129, 12.681]], "sites_fractional": [["O", 0.7869, 0.9007, 0.6882], ["O", 0.2442, 0.1093, 0.7005], ["O", 0.901, 0.4351, 0.5029], ["O", 0.2861, 0.9634, 0.298], ["Si", 0.3513, 0.576, 0.797], ["Si", 0.0354, 0.9451, 0.5631], ["Si", 0.8334, 0.2197, 0.7554], ["Si", 0.1254, 0.5068, 0.2628], ["O", 0.9589, 0.337, 0.0562], ["O", 0.0184, 0.4087, 0.6686], ["O", 0.1902, 0.9985, 0.8614], ["Si", 0.821, 0.017, 0.4481], ["O", 0.9349, 0.9646, 0.4861], ["O", 0.1377, 0.2429, 0.5893], ["O", 0.5202, 0.2293, 0.9371], ["Si", 0.8992, 0.8922, 0.7527], ["Si", 0.5729, 0.5794, 0.8673], ["O", 0.9939, 0.6263, 0.5037], ["O", 0.8755, 0.1546, 0.1556], ["Si", 0.4872, 0.9647, 0.6935], ["O", 0.0416, 0.0654, 0.2592], ["Si", 0.9105, 0.0778, 0.2461], ["O", 0.1926, 0.0007, 0.0652], ["Si", 0.442, 0.1012, 0.5077], ["O", 0.3639, 0.5451, 0.4806], ["O", 0.3993, 0.9989, 0.786], ["Si", 0.2922, 0.5911, 0.3865], ["O", 0.6064, 0.6413, 0.9747], ["O", 0.3452, 0.3595, 0.9063], ["O", 0.6538, 0.9749, 0.2032], ["O", 0.3235, 0.1604, 0.8864], ["O", 0.9597, 0.7805, 0.7862], ["O", 0.8718, 0.9223, 0.8795], ["Si", 0.0494, 0.4257, 0.055], ["O", 0.6454, 0.4771, 0.8335], ["O", 0.9411, 0.6919, 0.181], ["O", 0.4518, 0.2602, 0.7463], ["O", 0.5997, 0.3737, 0.6488], ["O", 0.8517, 0.1069, 0.363], ["Si", 0.0757, 0.7197, 0.4645], ["Si", 0.7543, 0.9109, 0.2603], ["Si", 0.4978, 0.2959, 0.6304], ["O", 0.9049, 0.7261, 0.9828], ["O", 0.4656, 0.7187, 0.1219], ["O", 0.9973, 0.5426, 0.0339], ["O", 0.4091, 0.3577, 0.5624], ["O", 0.4449, 0.5475, 0.8807], ["O", 0.7378, 0.2177, 0.9936], ["Si", 0.9088, 0.6338, 0.0692], ["O", 0.4915, 0.8138, 0.3061], ["Si", 0.4096, 0.2531, 0.8675], ["Si", 0.2268, 0.4063, 0.8701], ["O", 0.2344, 0.4908, 0.3298], ["O", 0.5724, 0.6666, 0.7746], ["O", 0.0206, 0.085, 0.9805], ["O", 0.1164, 0.4275, 0.1634], ["O", 0.8251, 0.5836, 0.3756], ["Si", 0.5873, 0.9609, 0.0941], ["Hf", 0.9098, 0.2005, 0.0065], ["O", 0.7926, 0.5868, 0.1079], ["Si", 0.4732, 0.7548, 0.7922], ["Si", 0.0543, 0.7283, 0.2331], ["O", 0.4992, 0.8391, 0.7034], ["Si", 0.1395, 0.3564, 0.6512], ["O", 0.8688, 0.9575, 0.2157], ["O", 0.1285, 0.0334, 0.5443], ["O", 0.4469, 0.9951, 0.5787], ["Si", 0.1117, 0.992, 0.9671], ["O", 0.4848, 0.0692, 0.3903], ["O", 0.1948, 0.342, 0.7644], ["O", 0.5884, 0.6248, 0.2641], ["Si", 0.2863, 0.0653, 0.8091], ["Si", 0.7309, 0.0174, 0.6711], ["O", 0.9905, 0.9573, 0.6852], ["O", 0.8752, 0.2648, 0.6397], ["Hf", 0.7482, 0.6377, 0.2523], ["O", 0.614, 0.0499, 0.0049], ["O", 0.7431, 0.788, 0.2388], ["O", 0.2109, 0.44, 0.5835], ["O", 0.6173, 0.8453, 0.0447], ["Si", 0.34, 0.4669, 0.5766], ["Si", 0.626, 0.169, 0.9737], ["Si", 0.2039, 0.13, 0.5837], ["Hf", 0.4428, 0.9592, 0.2887], ["Si", 0.6889, 0.3993, 0.7377], ["Si", 0.4805, 0.6988, 0.2491], ["O", 0.4706, 0.7912, 0.9169], ["O", 0.4627, 0.9817, 0.1351], ["O", 0.3803, 0.5172, 0.6855], ["O", 0.746, 0.9325, 0.3867], ["Si", 0.9318, 0.5369, 0.4322], ["O", 0.7983, 0.4515, 0.6863], ["O", 0.1083, 0.8282, 0.1808], ["Si", 0.952, 0.8205, 0.9123], ["O", 0.238, 0.5312, 0.8455], ["O", 0.3715, 0.6463, 0.3005], ["O", 0.7949, 0.0985, 0.7446], ["O", 0.5206, 0.1884, 0.5612], ["O", 0.7192, 0.2862, 0.7866], ["Hf", 0.1589, 0.9686, 0.2098], ["O", 0.0801, 0.8238, 0.5409], ["O", 0.1367, 0.3933, 0.9615], ["O", 0.3541, 0.7016, 0.7763], ["O", 0.7458, 0.0544, 0.5504], ["Si", 0.5379, 0.7473, 0.0167], ["O", 0.3133, 0.1389, 0.5076], ["O", 0.0175, 0.4955, 0.3386], ["Si", 0.8991, 0.3902, 0.6211], ["O", 0.1358, 0.6267, 0.2204], ["O", 0.9159, 0.2297, 0.8481], ["O", 0.1995, 0.6729, 0.4397], ["O", 0.058, 0.8738, 0.9616], ["O", 0.6043, 0.0183, 0.7128], ["O", 0.0247, 0.7588, 0.3552]]}, "run_times": ["r²SCAN and HSE06 on the channel's crystal in our DFT code (8 atoms): 9 s on 16 vCPUs (AMD EPYC).", "melt, quench and vibrations of the glass with PET-MAD, 6 runs (114 atoms): 2,569 to 2,647 s each on 4 vCPUs (AMD EPYC).", "r²SCAN relaxation of the glass in our DFT code, 6 runs (114 atoms): 123 to 323 s each on 16 vCPUs (AMD EPYC, Intel Xeon).", "levels of the glass in our DFT code, once with HSE06 and twice with dielectric-dependent PBE0, 6 runs (114 atoms): 223 to 369 s each on 16 vCPUs (AMD EPYC, Intel Xeon).", "melt and quench of the insulator on the channel with PET-MAD, 10 runs (240 atoms): 1,076 to 1,495 s each on 16 vCPUs (AMD EPYC).", "r²SCAN relaxation of the stack in our DFT code, 10 runs (240 atoms): 80 to 265 s each on 16 vCPUs (AMD EPYC, Intel Xeon)."]}